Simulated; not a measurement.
{"formula": "Er2Co3Si5", "space_group": "C2/c", "property": "Bader charges", "method": {"name": "r²SCAN, with Bader's analysis of the density", "program": "our DFT code", "known_error": "In our tests on ten compounds of lanthanides with 4f in the core, our DFT code's charge on the lanthanide was 0.03 to 0.08 e higher than VASP's, and no other element's differed by more."}, "notes": ["Sites are numbered by element in the order of the structure's list, and are given only where an element's atoms differ by 0.05 e or more.", "A Bader charge is not an oxidation state: in a salt it's usually smaller, and in an alloy it also counts how the atoms share the space.", "Our own script averages the atoms' charges, and gives any maximum of the density on a bond between two like atoms of a non-metal or metalloid to those atoms.", "Electrons between the atoms, as in an electride, count as an atom's unless the density has a maximum there.", "The remaining notes are on the crystal's structure and ground state.", "Er is calculated as trivalent, with its 4f electrons held in the core, so their moment and levels are left out. Its PAW file is pslibrary's, regenerated with an added f projector that was set by agreement with VASP.", "r²SCAN can give a metal moments that are too large, or that the real one lacks, and can choose the wrong order."], "caution": "The crystal's structure or ground state is in some doubt; see the notes after the results.", "structure": {"cell": {"a": 10.621, "b": 11.304, "c": 5.443, "beta": 118.58}, "sites": [["Er", "8f", 0.2333, 0.1362, 0.2353], ["Co", "4e", 0, 0.5038, 0.25], ["Co", "8f", 0.099, 0.1384, 0.6273], ["Si", "4e", 0, 0.012, 0.25], ["Si", "4e", 0, 0.2698, 0.25], ["Si", "4e", 0, 0.7144, 0.25], ["Si", "8f", 0.163, 0.401, 0.1652]], "relaxed_in": "r²SCAN", "starting_structure": "a calculated one from the Materials Project"}, "values": {"mean_charges_e": {"Er": 1.59, "Co": -0.79, "Si": -0.16}, "charges_of_unlike_sites_e": {"Co1": -0.46, "Co2": -0.96, "Si1": 0.13, "Si2": -0.24, "Si3": -0.09, "Si4": -0.3}, "mean_basin_volumes_Å3": {"Er": 14.2, "Co": 13.9, "Si": 14.7}}, "ground_state": {"method": "r²SCAN", "program": "our DFT code", "energy_above_hull_meV_per_atom": 0, "magnetic_order_without_4f_moments": "ferromagnetic", "kind_of_order_is_decided_in_this_method": false}, "notes_on_the_results": {"notes": ["The remaining notes are on the crystal's structure and ground state.", "The crystal's relaxation began in space group Ibam with 20 atoms in the primitive cell, and didn't keep that symmetry.", "The magnetic order is undecided, since an order that lay near or below parallel spins in rougher runs has no final run on this structure."]}, "run_times": {"this_property": ["Our DFT code, r²SCAN single point with Bader charges (40 atoms, 192 k-points, spin-polarised): 11 min on 16 vCPUs (AMD EPYC)."]}}